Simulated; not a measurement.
{"formula": "C24H24N10O8Zn", "space_group": "P-1", "property": "Bader charges", "method": {"name": "r²SCAN+rVV10, with Bader's analysis of the density", "program": "our DFT code", "known_error": "In our tests on over 100 crystals, our DFT code's and VASP's mean charges of an element differed by 0.01 e in the median, and by about 0.3 e at most, in perchlorates, where our DFT code's match a calculation with all the electrons."}, "notes": ["Sites are numbered by element in the order of the structure's list, and are given only where an element's atoms differ by 0.05 e or more.", "A Bader charge is not an oxidation state: in a salt it's usually smaller, and in an alloy it also counts how the atoms share the space.", "Our own script averages the atoms' charges, and gives any maximum of the density on a bond between two like atoms of a non-metal or metalloid to those atoms.", "The remaining notes are on the crystal's structure and ground state.", "In a crystal of molecules, the gap in r²SCAN+rVV10 was typically 35 to 45% narrower than by G₀W₀ in our tests."], "values": {"mean_charges_e": {"Zn": 1.39, "C": 0.29, "O": -0.75, "N": -0.68, "H": 0.19}, "charges_of_unlike_sites_e": {"C1": -0.02, "C2": -0.03, "C3": 0.53, "C4": 0.0, "C5": 0.54, "C6": -0.02, "C7": 0.51, "C8": -0.01, "C9": 0.69, "C10": 0.0, "C11": 0.55, "C12": 0.7, "O1": -0.61, "O2": -1.24, "O3": -0.57, "O4": -0.57, "N1": -1.34, "N2": -1.32, "N3": -0.82, "N4": 0.88, "N5": -0.82, "H1": 0.1, "H2": 0.13, "H3": 0.09, "H4": 0.1, "H5": 0.63, "H6": 0.13, "H7": 0.12, "H8": 0.1, "H9": 0.61, "H10": 0.07, "H11": 0.09, "H12": 0.1}, "mean_basin_volumes_Å3": {"Zn": 9.1, "C": 10.1, "O": 15.3, "N": 12.7, "H": 5.3}}, "structure": {"cell": {"a": 7.723, "b": 8.321, "c": 11.499, "alpha": 83.25, "beta": 71.72, "gamma": 64.91}, "sites": [["Zn", "1a", 0, 0, 0], ["C", "2i", 0.0273, 0.2378, 0.5093], ["C", "2i", 0.0625, 0.427, 0.1842], ["C", "2i", 0.0463, 0.1256, 0.6087], ["C", "2i", 0.1205, 0.4517, 0.8314], ["C", "2i", 0.1265, 0.298, 0.8967], ["C", "2i", 0.171, 0.3037, 0.4573], ["C", "2i", 0.2074, 0.6245, 0.0765], ["C", "2i", 0.2285, 0.4658, 0.1369], ["C", "2i", 0.3034, 0.4783, 0.7772], ["C", "2i", 0.3305, 0.256, 0.5058], ["C", "2i", 0.3354, 0.1441, 0.6063], ["C", "2i", 0.5046, 0.6926, 0.5478], ["O", "2i", 0.1384, 0.0289, 0.1315], ["O", "2i", 0.2653, 0.8914, 0.8582], ["O", "2i", 0.3707, 0.016, 0.2044], ["O", "2i", 0.4501, 0.8568, 0.0439], ["N", "2i", 0.0328, 0.7412, 0.0606], ["N", "2i", 0.1979, 0.0798, 0.6564], ["N", "2i", 0.3156, 0.5791, 0.684], ["N", "2i", 0.3223, 0.9663, 0.1259], ["N", "2i", 0.4955, 0.5962, 0.6436], ["H", "2i", 0.0613, 0.9312, 0.348], ["H", "2i", 0.0729, 0.3037, 0.2304], ["H", "2i", 0.0971, 0.7267, 0.5276], ["H", "2i", 0.1635, 0.3904, 0.3795], ["H", "2i", 0.2401, 0.9517, 0.7804], ["H", "2i", 0.2654, 0.203, 0.9122], ["H", "2i", 0.3317, 0.6628, 0.0399], ["H", "2i", 0.3725, 0.3759, 0.1479], ["H", "2i", 0.3757, 0.9098, 0.8684], ["H", "2i", 0.3821, 0.7447, 0.5065], ["H", "2i", 0.4295, 0.408, 0.8146], ["H", "2i", 0.4565, 0.1036, 0.6475]], "relaxed_in": "r²SCAN+rVV10", "starting_structure": "a measured one from the Crystallography Open Database"}, "ground_state": {"method": "r²SCAN+rVV10", "program": "our DFT code", "energy_above_hull_meV_per_atom": 366, "magnetic_order": "none"}, "notes_on_the_results": {"notes": ["The remaining notes are on the crystal's structure and ground state.", "Its volume ends 8% smaller than in the measured structure from which it began. The calculation leaves out thermal and zero-point expansion."]}, "run_times": {"this_property": ["Our DFT code, r²SCAN+rVV10 single point with Bader charges (67 atoms, 75 k-points): 52 s on 16 vCPUs (Intel Xeon)."]}}